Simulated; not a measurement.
{"material": "amorphous HfO₂ on GaAs", "family": "amorphous insulators on silicon, germanium and other cubic channels", "design": {"channel": "GaAs", "host": "Hf", "guest": null, "share": 0.3, "nitrogen": 0}, "what": "one periodic stack of amorphous HfO₂ and GaAs(001), with two interfaces", "formula": "Ga48Hf42As40O96", "method": "A stack is periodic, with two abrupt interfaces on GaAs(001), and has no native oxide, interlayer, hydrogen or fixed charge. Both of the channel's faces end in Ga. The insulator has just enough extra anions to take the electrons of the faces' cut bonds. The insulator was melted and quenched between the faces by the learned potential PET-MAD, with every mass set to 25 u, under restraints that keep the channel whole, its back bonds free of anions, the anions apart and the film unpolarised. Then r²SCAN relaxed it for up to about eight steps at one k-point, with the channel's inner planes held, and lined up the two sides by the potentials at their atoms. The insulator's edges are medians over 6 cells of the glass alone, which PET-MAD quenched and r²SCAN relaxed. They are from PBE0 with 1/ε∞ of exact exchange, in one snapshot of PET-MAD's zero-point and 300 K vibrations. The channel's edges are HSE06's at r²SCAN's lattice, with the valence edge raised as spin–orbit coupling raises r²SCAN's. The code is our DFT code, but for the channel's lattice and spin–orbit shift and the glass's ε∞, which are VASP's.", "check_against_measurements": {"summary": "This method failed its check, against internal photoemission from one group on 12 channels and photoemission from seven groups on silicon. Between channels, a change in the insulator's conduction edge over the channel's valence edge was 0.68 eV off (root mean square), where 0.5 was allowed and predicting no change gives 0.70. A change of insulator was 0.69 eV off for electrons, against 0.64, and 0.87 for holes, against 0.92. Without silica, both were about twice as far off as predicting no change. Against internal photoemission, the conduction edges of insulators other than silica lay 0.5 eV too low on silicon, on average, and 0.5 eV too high on germanium. Barriers for holes were 0.7 eV too high on average, and Al₂O₃'s and HfO₂'s on silicon 0.9 to 2.3 eV too high. Nine of the alloy channels weren't compared, SiGe among them. The channel's gap, which the barrier for electrons subtracts, is unchecked, as are the density, the permittivity and the bonds.", "properties": {}}, "caveats": ["The potential feels no long-range field, and it sets where the ions near the interface end up, and so the interface's dipole. Melting eight pairs again in r²SCAN moved their mean barriers by up to 0.7 eV, and the standard errors leave that out.", "A stack has a gap if r²SCAN gives it over 0.3 eV at its one k-point. The others are averaged in, and the mean is unsound if they are the majority.", "By our own rule, a cell is partly crystallised if its cations' strongest Bragg peak is over half a perfect crystal's. Glassy ones have 0.15 to 0.4 of it, and some lie between.", "The hybrid's gaps of these glasses can miss those of real films by about 2 eV either way. Silica's is 9.9 eV against a measured 8.9 (Afanas'ev and Stesmans, 2000)."], "this_stack": {"electron_barrier_ev": 1.903, "hole_barrier_ev": 3.099, "r2scan_gap_at_one_k_point_ev": 1.743}, "mean_of_all_stacks": {"electron_barrier_ev": 2.2, "hole_barrier_ev": 2.8, "percent_with_a_gap": 100.0}, "partly_crystallised": false, "strongest_bragg_peak_of_the_cations": 0.293, "mean_atom_of_the_channel_faces": {"bonds_to_insulator_anions": 2.062, "bonds_to_insulator_cations": 0.062, "bonds_along_the_face": 0.0, "share_with_under_four_bonds": 0.062}, "largest_force_left_ev_angstrom": 0.172, "quench_ps": 13.8, "structure_from_learned_potential": {"lattice_angstrom": [[11.336, 0.0, 0.0], [0.0, 11.336, 0.0], [0.0, 0.0, 30.463]], "sites_fractional": [["Ga", 0.9955, 0.9623, 0.4604], ["Ga", 0.2548, 0.2742, 0.4566], ["Ga", 0.0057, 0.5306, 0.4669], ["Ga", 0.2451, 0.7241, 0.4733], ["Ga", 0.5088, 0.055, 0.4686], ["Ga", 0.7245, 0.2183, 0.454], ["Ga", 0.4595, 0.4525, 0.4795], ["Ga", 0.7605, 0.7803, 0.4717], ["As", 0.1144, 0.3925, 0.4181], ["As", 0.3812, 0.1415, 0.413], ["As", 0.136, 0.8577, 0.4164], ["As", 0.3809, 0.6116, 0.4264], ["As", 0.6184, 0.3799, 0.4218], ["As", 0.8863, 0.1173, 0.4199], ["As", 0.6136, 0.8857, 0.4273], ["As", 0.8658, 0.6376, 0.4207], ["Ga", 0.0027, 0.2528, 0.3727], ["Ga", 0.2523, 0.0012, 0.3727], ["Ga", 0.9983, 0.7498, 0.3714], ["Ga", 0.2522, 0.5042, 0.3733], ["Ga", 0.5086, 0.2572, 0.3691], ["Ga", 0.7463, 0.9961, 0.3744], ["Ga", 0.5012, 0.7488, 0.3768], ["Ga", 0.75, 0.5026, 0.3737], ["As", 0.125, 0.125, 0.3256], ["As", 0.375, 0.375, 0.3256], ["As", 0.125, 0.625, 0.3256], ["As", 0.375, 0.875, 0.3256], ["As", 0.625, 0.125, 0.3256], ["As", 0.875, 0.375, 0.3256], ["As", 0.625, 0.625, 0.3256], ["As", 0.875, 0.875, 0.3256], ["Ga", 0.0, 0.0, 0.2791], ["Ga", 0.25, 0.25, 0.2791], ["Ga", 0.0, 0.5, 0.2791], ["Ga", 0.25, 0.75, 0.2791], ["Ga", 0.5, 0.0, 0.2791], ["Ga", 0.75, 0.25, 0.2791], ["Ga", 0.5, 0.5, 0.2791], ["Ga", 0.75, 0.75, 0.2791], ["As", 0.125, 0.375, 0.2326], ["As", 0.375, 0.125, 0.2326], ["As", 0.125, 0.875, 0.2326], ["As", 0.375, 0.625, 0.2326], ["As", 0.625, 0.375, 0.2326], ["As", 0.875, 0.125, 0.2326], ["As", 0.625, 0.875, 0.2326], ["As", 0.875, 0.625, 0.2326], ["Ga", 0.0, 0.25, 0.1861], ["Ga", 0.25, 0.0, 0.1861], ["Ga", 0.0, 0.75, 0.1861], ["Ga", 0.25, 0.5, 0.1861], ["Ga", 0.5, 0.25, 0.1861], ["Ga", 0.75, 0.0, 0.1861], ["Ga", 0.5, 0.75, 0.1861], ["Ga", 0.75, 0.5, 0.1861], ["As", 0.125, 0.125, 0.1396], ["As", 0.375, 0.375, 0.1396], ["As", 0.125, 0.625, 0.1396], ["As", 0.375, 0.875, 0.1396], ["As", 0.625, 0.125, 0.1396], ["As", 0.875, 0.375, 0.1396], ["As", 0.625, 0.625, 0.1396], ["As", 0.875, 0.875, 0.1396], ["Ga", 0.9983, 0.0049, 0.0955], ["Ga", 0.2494, 0.2486, 0.0918], ["Ga", 0.002, 0.4976, 0.0922], ["Ga", 0.2539, 0.7471, 0.0918], ["Ga", 0.4998, 0.9992, 0.0913], ["Ga", 0.7526, 0.249, 0.092], ["Ga", 0.5004, 0.503, 0.0923], ["Ga", 0.7506, 0.749, 0.0937], ["As", 0.1263, 0.3727, 0.0435], ["As", 0.3734, 0.1243, 0.043], ["As", 0.1263, 0.8865, 0.0496], ["As", 0.3782, 0.6249, 0.0427], ["As", 0.6321, 0.3828, 0.0457], ["As", 0.8832, 0.1248, 0.0459], ["As", 0.6283, 0.8729, 0.0458], ["As", 0.8745, 0.6239, 0.048], ["Ga", 0.008, 0.2447, 0.9944], ["Ga", 0.2157, 0.0257, 0.9985], ["Ga", 0.9894, 0.7728, 0.008], ["Ga", 0.2751, 0.4726, 0.9979], ["Ga", 0.4863, 0.2748, 0.0032], ["Ga", 0.7756, 0.9769, 0.0022], ["Ga", 0.5135, 0.746, 0.9965], ["Ga", 0.7328, 0.5296, 0.994], ["O", 0.7637, 0.3553, 0.5538], ["Hf", 0.2366, 0.0412, 0.5176], ["O", 0.6375, 0.6233, 0.6736], ["O", 0.0566, 0.7335, 0.5727], ["O", 0.3811, 0.1226, 0.9124], ["O", 0.3058, 0.7421, 0.8865], ["O", 0.1229, 0.1466, 0.7484], ["O", 0.8384, 0.5956, 0.9499], ["Hf", 0.1529, 0.3662, 0.8411], ["O", 0.4644, 0.8348, 0.9507], ["O", 0.2836, 0.9686, 0.5835], ["Hf", 0.5251, 0.1962, 0.6828], ["O", 0.8652, 0.9357, 0.7491], ["O", 0.558, 0.244, 0.9482], ["O", 0.0454, 0.8582, 0.705], ["Hf", 0.7351, 0.2363, 0.9384], ["O", 0.8583, 0.9875, 0.6681], ["Hf", 0.8853, 0.7568, 0.9198], ["O", 0.1163, 0.4312, 0.565], ["O", 0.8006, 0.754, 0.6291], ["O", 0.4971, 0.238, 0.839], ["O", 0.2983, 0.685, 0.7907], ["O", 0.4315, 0.0952, 0.6407], ["O", 0.3946, 0.4652, 0.7999], ["O", 0.4731, 0.4783, 0.8921], ["Hf", 0.3729, 0.6058, 0.8462], ["O", 0.1202, 0.145, 0.9674], ["O", 0.4289, 0.8122, 0.69], ["O", 0.5511, 0.3167, 0.7356], ["Hf", 0.5644, 0.7396, 0.7238], ["O", 0.0133, 0.7236, 0.7836], ["Hf", 0.5994, 0.4645, 0.7016], ["O", 0.0671, 0.9727, 0.5161], ["O", 0.8652, 0.8551, 0.9773], ["O", 0.264, 0.2435, 0.8045], ["O", 0.6463, 0.1745, 0.5871], ["O", 0.7324, 0.21, 0.8762], ["Hf", 0.3662, 0.8176, 0.5623], ["O", 0.6022, 0.6206, 0.9715], ["O", 0.7645, 0.4194, 0.6869], ["O", 0.3772, 0.3642, 0.9712], ["O", 0.2784, 0.9372, 0.7594], ["O", 0.1927, 0.176, 0.5616], ["O", 0.7437, 0.0751, 0.9576], ["O", 0.1621, 0.6372, 0.7198], ["O", 0.7118, 0.7153, 0.5275], ["O", 0.0183, 0.9946, 0.6016], ["O", 0.6369, 0.1335, 0.4906], ["O", 0.1958, 0.5458, 0.9549], ["Hf", 0.0146, 0.5304, 0.7398], ["Hf", 0.8897, 0.462, 0.9063], ["O", 0.5443, 0.358, 0.6487], ["O", 0.0542, 0.7499, 0.9527], ["Hf", 0.6615, 0.8206, 0.5868], ["O", 0.2931, 0.8692, 0.5024], ["O", 0.5536, 0.8112, 0.782], ["Hf", 0.8678, 0.8124, 0.6898], ["O", 0.2726, 0.7208, 0.6118], ["O", 0.2593, 0.9933, 0.8584], ["Hf", 0.1736, 0.6081, 0.5635], ["Hf", 0.4188, 0.2941, 0.781], ["O", 0.6707, 0.122, 0.7796], ["O", 0.4413, 0.2634, 0.574], ["Hf", 0.636, 0.1028, 0.8405], ["O", 0.7801, 0.7339, 0.8079], ["Hf", 0.3792, 0.9172, 0.9044], ["Hf", 0.7488, 0.5664, 0.8017], ["O", 0.5476, 0.0342, 0.7134], ["O", 0.5227, 0.9041, 0.5524], ["O", 0.221, 0.0205, 0.6763], ["O", 0.1028, 0.1621, 0.8524], ["Hf", 0.1919, 0.0712, 0.8052], ["Hf", 0.153, 0.7956, 0.7557], ["O", 0.9969, 0.3821, 0.8653], ["Hf", 0.3732, 0.9797, 0.7056], ["O", 0.9847, 0.6118, 0.89], ["O", 0.3032, 0.378, 0.7255], ["Hf", 0.5001, 0.0752, 0.5806], ["O", 0.2201, 0.5265, 0.8647], ["O", 0.7104, 0.4263, 0.9383], ["Hf", 0.4281, 0.3004, 0.9052], ["Hf", 0.2032, 0.125, 0.9057], ["O", 0.3161, 0.665, 0.5307], ["Hf", 0.5979, 0.3514, 0.5825], ["O", 0.8851, 0.2264, 0.6113], ["O", 0.2515, 0.3021, 0.8943], ["O", 0.8011, 0.9371, 0.5693], ["O", 0.7525, 0.5056, 0.8634], ["O", 0.3275, 0.4969, 0.6022], ["O", 0.1208, 0.62, 0.4961], ["Hf", 0.7431, 0.5343, 0.5348], ["Hf", 0.4017, 0.6289, 0.6373], ["O", 0.4138, 0.0798, 0.5182], ["Hf", 0.7268, 0.0413, 0.7255], ["O", 0.7059, 0.1657, 0.6733], ["O", 0.2405, 0.9645, 0.9433], ["O", 0.9363, 0.4339, 0.6369], ["Hf", 0.2783, 0.3314, 0.5773], ["O", 0.6665, 0.5191, 0.5979], ["O", 0.0418, 0.3717, 0.7088], ["O", 0.0633, 0.9504, 0.7874], ["O", 0.0455, 0.1631, 0.6687], ["O", 0.6303, 0.9684, 0.6204], ["O", 0.6194, 0.569, 0.7578], ["Hf", 0.1527, 0.6521, 0.9105], ["Hf", 0.9116, 0.8621, 0.8113], ["Hf", 0.2925, 0.5416, 0.7492], ["O", 0.33, 0.3651, 0.5013], ["O", 0.9069, 0.3123, 0.9516], ["O", 0.878, 0.4877, 0.7754], ["O", 0.9039, 0.6357, 0.6961], ["O", 0.4268, 0.575, 0.7023], ["O", 0.8937, 0.8571, 0.4911], ["Hf", 0.9354, 0.3873, 0.5743], ["O", 0.2355, 0.2615, 0.6373], ["Hf", 0.8963, 0.2849, 0.6768], ["O", 0.5685, 0.46, 0.525], ["Hf", 0.6321, 0.8215, 0.8406], ["O", 0.5462, 0.659, 0.8519], ["Hf", 0.1953, 0.2541, 0.7028], ["Hf", 0.8046, 0.5679, 0.6418], ["Hf", 0.6251, 0.5752, 0.9067], ["O", 0.5285, 0.9576, 0.8638], ["O", 0.1408, 0.4699, 0.7826], ["O", 0.6994, 0.8435, 0.7088], ["Hf", 0.7848, 0.0717, 0.6149], ["Hf", 0.1606, 0.0821, 0.6197], ["O", 0.3686, 0.1691, 0.7247], ["O", 0.902, 0.4633, 0.5064], ["O", 0.8768, 0.1612, 0.7274], ["O", 0.506, 0.721, 0.5987], ["Hf", 0.0073, 0.038, 0.7191], ["O", 0.7138, 0.7429, 0.8968], ["O", 0.1756, 0.1404, 0.4713], ["O", 0.7524, 0.9543, 0.8346], ["O", 0.8755, 0.5614, 0.5785], ["Hf", 0.9688, 0.8765, 0.5568], ["O", 0.957, 0.8528, 0.8729]]}, "structure_after_r2scan": {"lattice_angstrom": [[11.336, 0.0, 0.0], [0.0, 11.336, 0.0], [0.0, 0.0, 30.463]], "sites_fractional": [["Ga", 0.9894, 0.9641, 0.4599], ["Ga", 0.2551, 0.2771, 0.4565], ["Ga", 0.0012, 0.5283, 0.4668], ["Ga", 0.2378, 0.726, 0.4719], ["Ga", 0.5092, 0.0563, 0.4685], ["Ga", 0.7244, 0.2245, 0.4542], ["Ga", 0.4517, 0.4575, 0.4788], ["Ga", 0.759, 0.7785, 0.4703], ["As", 0.1126, 0.3929, 0.4179], ["As", 0.3805, 0.1426, 0.4131], ["As", 0.1314, 0.8599, 0.4163], ["As", 0.3779, 0.6156, 0.4256], ["As", 0.6156, 0.3829, 0.4214], ["As", 0.884, 0.1208, 0.4198], ["As", 0.6129, 0.887, 0.4266], ["As", 0.8642, 0.6367, 0.4202], ["Ga", 0.0028, 0.2531, 0.3725], ["Ga", 0.2516, 0.0015, 0.3731], ["Ga", 0.9974, 0.749, 0.3711], ["Ga", 0.2517, 0.5045, 0.3732], ["Ga", 0.5086, 0.2572, 0.3691], ["Ga", 0.7463, 0.9975, 0.3744], ["Ga", 0.501, 0.7492, 0.3763], ["Ga", 0.7491, 0.5013, 0.3734], ["As", 0.125, 0.125, 0.3256], ["As", 0.375, 0.375, 0.3256], ["As", 0.125, 0.625, 0.3256], ["As", 0.375, 0.875, 0.3256], ["As", 0.625, 0.125, 0.3256], ["As", 0.875, 0.375, 0.3256], ["As", 0.625, 0.625, 0.3256], ["As", 0.875, 0.875, 0.3256], ["Ga", 0.0, 0.0, 0.2791], ["Ga", 0.25, 0.25, 0.2791], ["Ga", 0.0, 0.5, 0.2791], ["Ga", 0.25, 0.75, 0.2791], ["Ga", 0.5, 0.0, 0.2791], ["Ga", 0.75, 0.25, 0.2791], ["Ga", 0.5, 0.5, 0.2791], ["Ga", 0.75, 0.75, 0.2791], ["As", 0.125, 0.375, 0.2326], ["As", 0.375, 0.125, 0.2326], ["As", 0.125, 0.875, 0.2326], ["As", 0.375, 0.625, 0.2326], ["As", 0.625, 0.375, 0.2326], ["As", 0.875, 0.125, 0.2326], ["As", 0.625, 0.875, 0.2326], ["As", 0.875, 0.625, 0.2326], ["Ga", 0.0, 0.25, 0.1861], ["Ga", 0.25, 0.0, 0.1861], ["Ga", 0.0, 0.75, 0.1861], ["Ga", 0.25, 0.5, 0.1861], ["Ga", 0.5, 0.25, 0.1861], ["Ga", 0.75, 0.0, 0.1861], ["Ga", 0.5, 0.75, 0.1861], ["Ga", 0.75, 0.5, 0.1861], ["As", 0.125, 0.125, 0.1396], ["As", 0.375, 0.375, 0.1396], ["As", 0.125, 0.625, 0.1396], ["As", 0.375, 0.875, 0.1396], ["As", 0.625, 0.125, 0.1396], ["As", 0.875, 0.375, 0.1396], ["As", 0.625, 0.625, 0.1396], ["As", 0.875, 0.875, 0.1396], ["Ga", 0.0007, 0.002, 0.0953], ["Ga", 0.2493, 0.2468, 0.0914], ["Ga", 0.002, 0.4968, 0.0922], ["Ga", 0.2549, 0.745, 0.092], ["Ga", 0.4999, 0.9976, 0.0913], ["Ga", 0.753, 0.2471, 0.0919], ["Ga", 0.5013, 0.5011, 0.0925], ["Ga", 0.751, 0.7478, 0.0936], ["As", 0.1221, 0.3683, 0.0431], ["As", 0.3709, 0.1191, 0.0424], ["As", 0.1259, 0.8805, 0.0489], ["As", 0.3764, 0.6194, 0.0429], ["As", 0.6306, 0.3783, 0.0452], ["As", 0.8806, 0.1184, 0.0459], ["As", 0.625, 0.8675, 0.0457], ["As", 0.8731, 0.6207, 0.0475], ["Ga", 0.0034, 0.2369, 0.9943], ["Ga", 0.2132, 0.0199, 0.9978], ["Ga", 0.9866, 0.7688, 0.0071], ["Ga", 0.2726, 0.4667, 0.9984], ["Ga", 0.4841, 0.2686, 0.003], ["Ga", 0.7723, 0.9695, 0.0021], ["Ga", 0.5118, 0.7377, 0.9963], ["Ga", 0.7315, 0.5225, 0.994], ["O", 0.7554, 0.3509, 0.5531], ["Hf", 0.2302, 0.0458, 0.5177], ["O", 0.6086, 0.6169, 0.6701], ["O", 0.0509, 0.7302, 0.57], ["O", 0.375, 0.1117, 0.9145], ["O", 0.3079, 0.7333, 0.8848], ["O", 0.1187, 0.1367, 0.7462], ["O", 0.8363, 0.5851, 0.9498], ["Hf", 0.1508, 0.3659, 0.8405], ["O", 0.4609, 0.8277, 0.9508], ["O", 0.301, 0.975, 0.5829], ["Hf", 0.5159, 0.1865, 0.6865], ["O", 0.8595, 0.9271, 0.7474], ["O", 0.5537, 0.2364, 0.9477], ["O", 0.0365, 0.8486, 0.703], ["Hf", 0.7306, 0.2272, 0.9368], ["O", 0.8457, 0.9801, 0.6658], ["Hf", 0.8801, 0.7446, 0.9195], ["O", 0.1074, 0.4329, 0.5655], ["O", 0.7837, 0.746, 0.6279], ["O", 0.4886, 0.2247, 0.8404], ["O", 0.2942, 0.6688, 0.7889], ["O", 0.4152, 0.1013, 0.6428], ["O", 0.3778, 0.4489, 0.801], ["O", 0.4677, 0.4681, 0.8921], ["Hf", 0.3706, 0.5959, 0.8441], ["O", 0.117, 0.1376, 0.9677], ["O", 0.4168, 0.7939, 0.689], ["O", 0.5363, 0.3155, 0.7366], ["Hf", 0.5564, 0.7322, 0.7249], ["O", 0.002, 0.7066, 0.78], ["Hf", 0.5756, 0.4576, 0.6991], ["O", 0.06, 0.9794, 0.5154], ["O", 0.86, 0.8469, 0.9763], ["O", 0.2498, 0.2312, 0.8075], ["O", 0.6312, 0.1706, 0.5853], ["O", 0.7267, 0.1971, 0.8748], ["Hf", 0.3658, 0.8159, 0.5591], ["O", 0.5993, 0.6119, 0.9713], ["O", 0.7448, 0.4157, 0.6859], ["O", 0.3715, 0.3556, 0.9716], ["O", 0.2706, 0.9187, 0.759], ["O", 0.1911, 0.1757, 0.5635], ["O", 0.7384, 0.0691, 0.9581], ["O", 0.1518, 0.6251, 0.719], ["O", 0.7065, 0.7114, 0.5255], ["O", 0.0382, 0.9813, 0.6016], ["O", 0.6385, 0.1337, 0.4889], ["O", 0.1992, 0.5455, 0.955], ["Hf", 0.9925, 0.5386, 0.7437], ["Hf", 0.8874, 0.4518, 0.9054], ["O", 0.5336, 0.3433, 0.6484], ["O", 0.0504, 0.7452, 0.9517], ["Hf", 0.6544, 0.82, 0.5824], ["O", 0.2814, 0.8715, 0.5024], ["O", 0.5416, 0.8065, 0.7827], ["Hf", 0.8586, 0.8056, 0.6865], ["O", 0.2707, 0.7268, 0.6085], ["O", 0.2637, 0.9866, 0.8566], ["Hf", 0.1727, 0.6081, 0.5621], ["Hf", 0.4072, 0.2741, 0.7821], ["O", 0.6536, 0.1129, 0.7772], ["O", 0.4274, 0.263, 0.5738], ["Hf", 0.628, 0.0931, 0.8391], ["O", 0.7693, 0.7215, 0.8064], ["Hf", 0.3765, 0.9125, 0.9049], ["Hf", 0.72, 0.5585, 0.8031], ["O", 0.549, 0.0118, 0.706], ["O", 0.5209, 0.9039, 0.5467], ["O", 0.217, 0.9986, 0.6764], ["O", 0.0862, 0.1291, 0.8536], ["Hf", 0.18, 0.0574, 0.8054], ["Hf", 0.1447, 0.7854, 0.7521], ["O", 0.9956, 0.3695, 0.8648], ["Hf", 0.3672, 0.9686, 0.7069], ["O", 0.9847, 0.6001, 0.8909], ["O", 0.2898, 0.3533, 0.7285], ["Hf", 0.4803, 0.0718, 0.5807], ["O", 0.2158, 0.5215, 0.8641], ["O", 0.7061, 0.4163, 0.9386], ["Hf", 0.4195, 0.2888, 0.9059], ["Hf", 0.1945, 0.1128, 0.905], ["O", 0.3147, 0.6637, 0.5278], ["Hf", 0.5858, 0.3463, 0.5812], ["O", 0.8696, 0.2183, 0.6117], ["O", 0.2429, 0.289, 0.8938], ["O", 0.8005, 0.9361, 0.571], ["O", 0.7496, 0.4943, 0.8638], ["O", 0.3188, 0.5029, 0.6027], ["O", 0.1182, 0.6174, 0.4948], ["Hf", 0.735, 0.5287, 0.5331], ["Hf", 0.399, 0.6392, 0.6385], ["O", 0.4089, 0.0847, 0.5162], ["Hf", 0.7198, 0.0299, 0.725], ["O", 0.6984, 0.1632, 0.6742], ["O", 0.2332, 0.9539, 0.9427], ["O", 0.9176, 0.4254, 0.6362], ["Hf", 0.2673, 0.3355, 0.581], ["O", 0.6538, 0.512, 0.5967], ["O", 0.0112, 0.3721, 0.7098], ["O", 0.0564, 0.9329, 0.7865], ["O", 0.0377, 0.1541, 0.6673], ["O", 0.6126, 0.965, 0.6176], ["O", 0.6004, 0.5664, 0.7548], ["Hf", 0.1525, 0.6481, 0.9104], ["Hf", 0.9009, 0.8491, 0.809], ["Hf", 0.2795, 0.5247, 0.7484], ["O", 0.3243, 0.3706, 0.5009], ["O", 0.9024, 0.3029, 0.951], ["O", 0.853, 0.4875, 0.7757], ["O", 0.8893, 0.6286, 0.6949], ["O", 0.4047, 0.5538, 0.7], ["O", 0.8891, 0.8587, 0.4907], ["Hf", 0.9259, 0.3833, 0.5734], ["O", 0.2197, 0.2681, 0.6404], ["Hf", 0.8676, 0.2799, 0.6762], ["O", 0.5618, 0.4571, 0.5236], ["Hf", 0.6256, 0.812, 0.8407], ["O", 0.553, 0.6361, 0.8463], ["Hf", 0.1527, 0.269, 0.7034], ["Hf", 0.7876, 0.561, 0.6406], ["Hf", 0.6205, 0.5606, 0.9069], ["O", 0.5266, 0.9493, 0.8645], ["O", 0.1244, 0.4598, 0.7817], ["O", 0.6951, 0.8279, 0.7104], ["Hf", 0.7638, 0.0703, 0.6141], ["Hf", 0.1682, 0.0793, 0.622], ["O", 0.3844, 0.1392, 0.7347], ["O", 0.895, 0.4602, 0.5058], ["O", 0.8698, 0.1511, 0.7265], ["O", 0.5023, 0.7232, 0.5961], ["Hf", 0.0005, 0.03, 0.7163], ["O", 0.7061, 0.732, 0.8965], ["O", 0.1727, 0.1455, 0.4718], ["O", 0.7449, 0.9432, 0.8312], ["O", 0.863, 0.5557, 0.5784], ["Hf", 0.9683, 0.8775, 0.5565], ["O", 0.9471, 0.8355, 0.8701]]}, "definitions": "The barrier for holes is the channel's valence edge less the insulator's, and that for electrons is the insulator's conduction edge less the channel's. By our own rule, the glass's valence edge passes over one filled level for every 20 anions, which in oxides usually puts it 0.2 to 0.7 eV under the highest, and with nitrogen can put it further. Its conduction edge passes over up to as many empty levels that are spread over fewer than ten atoms.", "run_times": ["r²SCAN and HSE06 on the channel's crystal in our DFT code (8 atoms): 46 s on 16 vCPUs (Intel Xeon).", "melt, quench and vibrations of the glass with PET-MAD, 6 runs (99 atoms): 858 to 1,550 s each on 4 vCPUs (AMD EPYC, Intel Xeon).", "r²SCAN relaxation of the glass in our DFT code, 6 runs (99 atoms): 121 to 575 s each on 16 vCPUs (AMD EPYC, Intel Xeon).", "levels of the glass in our DFT code, once with HSE06 and twice with dielectric-dependent PBE0, 6 runs (99 atoms): 457 to 883 s each on 16 vCPUs (AMD EPYC, Intel Xeon).", "melt and quench of the insulator on the channel with PET-MAD, 10 runs (226 atoms): 659 to 2,168 s each on 16 vCPUs (AMD EPYC, Intel Xeon).", "r²SCAN relaxation of the stack in our DFT code, 10 runs (226 atoms): 254 to 766 s each on 16 vCPUs (AMD EPYC, Intel Xeon)."]}